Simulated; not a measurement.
{"formula": "CdPd2(PO4)2", "space_group": "Fddd", "property": "refractive index and optical absorption", "method": {"name": "r²SCAN by independent particles, moved to HSE06's gap, without excitons, local fields, phonons or spin–orbit coupling", "program": "dft", "known_error": "In our tests on 54 crystals with direct gaps over 1.2 eV, it missed the refractive index measured below the gap by 3% on average, while Abbe numbers were about a quarter too high, and absorption near the edge was often only half the measured."}, "notes": ["If this gap lies between the filled and the empty d levels of Pd, excitations within that shell can absorb light far below it.", "The onsets share the error of HSE06's gap. We have no test on such crystals, and in our tests on nine compounds of Pd, Pt or Ir without moments, none an oxide, fluoride or chloride, HSE06 missed the measured gap by 0.3 eV on average, either way.", "The remaining notes are on the crystal's structure and ground state.", "The gap of an oxide of Zn, Cd, In or tetravalent Sn in r²SCAN is often half the real one."], "caution": "Some of these results are doubtful; see the notes after them.", "structure": {"origin_choice": 2, "cell": {"a": 6.956, "b": 11.494, "c": 15.643}, "sites": [["Cd", "8a", 0.125, 0.125, 0.125], ["Pd", "16d", 0.5, 0.5, 0.5], ["P", "16g", 0.125, 0.125, 0.329], ["O", "32h", 0.0514, 0.3754, 0.2305], ["O", "32h", 0.1162, 0.0145, 0.8646]], "relaxed_in": "r²SCAN", "starting_structure": "a guess, made by putting other elements into another crystal's structure, and relaxing or resizing it with learned potentials"}, "values": {"refractive_index_at_long_wavelengths": 1.96, "electronic_permittivity": 3.83, "refractive_index_at_589_nm": 2.02, "refractive_index_at_589_nm_by_polarisation": {"along a": 2.07, "along b": 1.95, "along c": 2.03}, "birefringence_at_long_wavelengths": 0.098, "birefringence_at_589_nm": 0.118, "abbe_number": null, "onset_of_direct_absorption_at_1_per_μm_eV": 3.06, "onset_above_band_gap_eV": 0.43, "onset_of_direct_absorption_at_10_per_μm_eV": 4.01, "direct_absorption_at_589_nm_per_μm": 0, "efficiency_of_an_ideal_solar_cell_0.5_μm_thick_by_direct_absorption_percent": 3.8}, "ground_state": {"method": "r²SCAN", "program": "dft", "energy_above_hull_meV_per_atom": 0, "magnetic_order": "none"}, "notes_on_the_results": {"notes": ["Every transition is moved up by 1.71 eV, which makes the least direct gap 2.63 eV, as in HSE06. That is also its band gap.", "The transition across r²SCAN's least direct gap, at Γ, is forbidden or nearly so: its Kane energy 2|p|²/m is under 0.01 eV. No transition at that point up to 3.0 eV higher has a mean Kane energy of 1 eV.", "Direct absorption that is under 1 per μm, but can still matter in a thick piece, begins at the least direct gap of 2.63 eV.", "Some polarisation reaches 1 per μm at 3.02 eV, and at 3.11 eV all of them do, a spread of 0.09 eV. By axis, it is first reached at 3.11 eV along a, 3.02 eV along b and 3.11 eV along c.", "Up to 10 eV, the mean ε₂, smoothed by 0.1 eV, has peaks of 1.8 at 4.4 eV, 3.0 at 5.9 eV, 3.8 at 7.5 eV and 3.4 at 8.5 eV.", "The mean index rises by 0.0519 from 656 to 486 nm, for an Abbe number of 19.6, which doesn't count, since the crystal absorbs at or near those wavelengths.", "Sunlight (AM1.5G) offers 4.7 mA/cm² above the band gap of 2.63 eV, of which a film 500 nm thick on a mirror, with no reflection at its front, absorbs 1.8. With only the radiative loss of a perfect absorber with that gap, a film's efficiency would be 3.8%. That is as uncertain as the absorption near the edge.", "The shift exceeds the gap that it corrects, so the strength of the absorption near the edge is uncertain."]}, "run_times": {"this_property": ["HSE06 single point with band energies (26 atoms, 63 k-points, bands at 4 k-points): 70 s on 16 vCPUs (Intel Xeon).", "r²SCAN single point with independent-particle optics (26 atoms, 108 k-points, 205 bands, k·p interpolation between the k-points): 4.4 min on 4 vCPUs (Intel Xeon).", "r²SCAN single point with independent-particle optics (26 atoms, 108 k-points, 1 k-point for the optics, 53 empty bands): 75 s on 4 vCPUs (Intel Xeon).", "Together these used 41 vCPU-minutes."]}}